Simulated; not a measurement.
{"formula": "TaNb3Se8", "space_group": "Pm", "property": "refractive index and optical absorption", "method": {"name": "r²SCAN+rVV10 by independent particles, moved to HSE06's gap, without excitons, local fields, phonons or spin–orbit coupling", "program": "dft", "known_error": "We have no test on magnets, and in our tests on 54 other crystals with direct gaps over 1.2 eV, it missed the refractive index measured below the gap by 3% on average."}, "notes": ["Spin–orbit coupling, which is left out, may change the gap and this spectrum.", "The onsets share the error of HSE06's gap. In our one test on a magnet of a 4d or 5d metal HSE06's gap was about 2 eV wider than the measured one, and in 44 magnetic insulators of 3d metals it missed by 0.7 eV on average.", "The remaining notes are on the crystal's structure and ground state.", "The ground state's band edges weren't searched for again with spin–orbit coupling, so its gap with that may be too wide. The ground state's two gaps alone don't show whether spin–orbit coupling has inverted the bands.", "r²SCAN+rVV10 can choose the wrong magnetic order, or give one to a crystal that really has none."], "caution": "Some of these results are doubtful; see the notes after them.", "structure": {"cell": {"a": 5.997, "b": 3.466, "c": 13.096, "beta": 98.81}, "sites": [["Ta", "1a", 0, 0, 0], ["Nb", "1a", 0.4962, 0, 0.4999], ["Nb", "1b", 0.495, 0.5, 0.9999], ["Nb", "1b", 0.9989, 0.5, 0.5], ["Se", "1a", 0.2846, 0, 0.87], ["Se", "1a", 0.3716, 0, 0.1295], ["Se", "1a", 0.7874, 0, 0.3712], ["Se", "1a", 0.8732, 0, 0.6282], ["Se", "1b", 0.2865, 0.5, 0.3701], ["Se", "1b", 0.3734, 0.5, 0.6294], ["Se", "1b", 0.7891, 0.5, 0.8719], ["Se", "1b", 0.8744, 0.5, 0.1276]], "relaxed_in": "r²SCAN+rVV10", "starting_structure": "a guess, made by putting other elements into another crystal's structure, and relaxing or resizing it with learned potentials"}, "values": {"refractive_index_at_long_wavelengths": 4.35, "electronic_permittivity": 19.0, "refractive_index_at_589_nm": 3.08, "refractive_index_at_589_nm_by_polarisation": {"perpendicular to the ab plane": 2.81, "along a": 3.0, "along b": 3.4}, "birefringence_at_long_wavelengths": 1.277, "birefringence_at_589_nm": 0.588, "abbe_number": null, "onset_of_direct_absorption_at_1_per_μm_eV": 0.7, "onset_above_band_gap_eV": 0.09, "onset_of_direct_absorption_at_10_per_μm_eV": 0.76, "direct_absorption_at_589_nm_per_μm": 11, "efficiency_of_an_ideal_solar_cell_0.5_μm_thick_by_direct_absorption_percent": 18.9}, "ground_state": {"method": "r²SCAN+rVV10", "program": "dft", "energy_above_hull_meV_per_atom": 0, "magnetic_order": "antiferromagnetic"}, "notes_on_the_results": {"notes": ["Every transition is moved up by 0.36 eV, which makes the least direct gap 0.68 eV, as in HSE06. The band gap in HSE06 is 0.61 eV, and without phonons nothing is absorbed between the two.", "The transition across r²SCAN+rVV10's least direct gap is forbidden or nearly so: its Kane energy 2|p|²/m is under 0.01 eV. The first transition at that point whose mean Kane energy is 1 eV or more lies 0.46 eV higher. But absorption is strong just above that gap, so the transition across the least direct gap doesn't describe the edge.", "The polarisations' onsets lie close together: their spread, from where one reaches 1 per μm to where all do, is 0.07 eV.", "Up to 8 eV, the mean ε₂, smoothed by 0.1 eV, has peaks of 24 at 0.9 eV, 10 at 3.2 eV and 14 at 4.6 eV.", "Light of 589 nm lies above the direct gap, so the index there is the real part of a complex one, which we haven't tested and which can change fast with the wavelength. The mean index rises by 0.5660 from 656 to 486 nm, for an Abbe number of 3.7, which doesn't count, since the crystal absorbs at or near those wavelengths.", "Sunlight (AM1.5G) offers 61.9 mA/cm² above the band gap of 0.61 eV, of which a film 500 nm thick on a mirror, with no reflection at its front, absorbs 60.7 by direct transitions. With only the radiative loss of a perfect absorber with that gap, a film's efficiency would be 18.9%. That is as uncertain as the absorption near the edge.", "The shift exceeds the gap that it corrects, so the strength of the absorption near the edge is uncertain. Where that absorption is strong, the index is uncertain too, even at long wavelengths. In a magnet one shift for all transitions is crude, and those within an ion's own shell, which colour many such crystals, are missing. Local fields would lower the index and the absorption most for light polarised perpendicular to its layers. In our tests on four layered semiconductors, that index less the one within the layers was 0.2 to 0.6 too high, so a large birefringence may be half the real one, and a small one many times too small or of the wrong sign.", "HSE06 can hold up moments and open a false gap in a compound of a 4d or 5d metal that is really a metal, as many ruthenates and molybdates are.", "The remaining notes are on the crystal's structure and ground state.", "Calculated moments can open a gap as narrow as this crystal's in one that is really a metal, as r²SCAN's do in TaSe₂, though a real gap may also be wider."]}, "run_times": {"this_property": ["HSE06 single point with band energies, 6 runs (24 atoms, 18 k-points, spin-polarised): from 89 s (bands at 5 k-points) to 2.2 min (bands at 11 k-points) on 32 vCPUs (AMD EPYC), summing to 11 min.", "PBEsol+U single point (24 atoms, 6 k-points, spin-polarised): 16 s on 4 vCPUs (AMD EPYC).", "HSE06 single point (24 atoms, 18 k-points, spin-polarised): 90 s on 16 vCPUs (AMD EPYC).", "r²SCAN+rVV10 single point with independent-particle optics (24 atoms, 160 k-points, 40-point k-mesh for the optics, 321 bands, k·p interpolation between the k-points, spin-polarised): 3.8 min on 16 vCPUs (AMD EPYC).", "r²SCAN+rVV10 single point with independent-particle optics (24 atoms, 160 k-points, 1 k-point for the optics, 70 empty bands, spin-polarised): 3.8 min on 16 vCPUs (AMD EPYC).", "Together these used 8.5 vCPU-hours."]}}